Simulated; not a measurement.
{"formula": "NaPuGe2Br8", "space_group": "P-1", "property": "electric field gradients and quadrupole couplings", "method": {"name": "r²SCAN+U (U = 1 eV on Pu)", "program": "dft", "known_error": "In our tests on 74 crystals, none a known magnet or with a U, 83 quadrupole couplings lay typically 10% from the measured ones, but small ones can be far off, and in four salts with nearly degenerate d orbitals Fe's Mössbauer splittings were mostly 1.6 to 3 times too large."}, "notes": ["The gradients are for atoms at rest. Vzz is the tensor's principal value of largest size. A coupling is the size of eQVzz/h, for the isotope's tabulated quadrupole moment Q (Stone, IAEA, INDC(NDS)-0833, 2021). A site's number counts its element's sites in the structure's order.", "Spin–orbit coupling is left out, which can move the gradients at and beside Pu. In our tests it moved some heavy elements' by next to nothing, and Bi's in Bi₂Se₃ by over half.", "The gradients are those of the magnetic state, whose order, uneven filling of the orbitals or slight distortion can give a site a gradient or an asymmetry that the structure's symmetry forbids. Where it makes a site's atoms differ, the largest is given. An NQR line leaves out the hyperfine field of that order, which would split it.", "The remaining notes are on the crystal's structure and ground state.", "With spin–orbit coupling a gap in r²SCAN+U is usually too narrow, so it needn't be nearer the real one than the gap without.", "r²SCAN+U can choose the wrong magnetic order, or give one to a crystal that really has none."], "caution": "Some of these results are doubtful; see the notes after them.", "structure": {"cell": {"a": 6.508, "b": 7.069, "c": 8.644, "alpha": 88.9, "beta": 89.77, "gamma": 88.07}, "sites": [["Na", "1a", 0, 0, 0], ["Pu", "1b", 0, 0, 0.5], ["Ge", "2i", 0.472, 0.4625, 0.2393], ["Br", "2i", 0.2253, 0.8212, 0.2557], ["Br", "2i", 0.2487, 0.3336, 0.4717], ["Br", "2i", 0.2636, 0.3465, 0.0254], ["Br", "2i", 0.268, 0.8576, 0.7487]], "relaxed_in": "r²SCAN+U (U = 1 eV on Pu)", "starting_structure": "a calculated one from the Alexandria database"}, "values": {"sites": {"Na": {"Vzz_1e21_V_per_m2": 0.46, "asymmetry": 0.82, "isotope": "23Na", "quadrupole_coupling_size_MHz": 1.15, "highest_NQR_line_MHz": 0.636}, "Pu": {"Vzz_1e21_V_per_m2": null}, "Ge": {"Vzz_1e21_V_per_m2": -9.35, "asymmetry": 0.33, "isotope": "73Ge", "quadrupole_coupling_size_MHz": 44.3, "highest_NQR_line_MHz": 7.32}, "Br1": {"Vzz_1e21_V_per_m2": 14.7, "asymmetry": 0.68, "Vzz_axis": "at 30° to its shortest bond (to Pu)", "isotope": "79Br", "quadrupole_coupling_size_MHz": 110, "highest_NQR_line_MHz": 58.8}, "Br2": {"Vzz_1e21_V_per_m2": 24.0, "asymmetry": 0.57, "Vzz_axis": "towards a neighbouring Ge", "isotope": "79Br", "quadrupole_coupling_size_MHz": 179, "highest_NQR_line_MHz": 94.4}, "Br3": {"Vzz_1e21_V_per_m2": 29.6, "asymmetry": 0.46, "Vzz_axis": "towards a neighbouring Ge", "isotope": "79Br", "quadrupole_coupling_size_MHz": 221, "highest_NQR_line_MHz": 114}, "Br4": {"Vzz_1e21_V_per_m2": 18.8, "asymmetry": 0.48, "Vzz_axis": "towards a neighbouring Ge", "isotope": "79Br", "quadrupole_coupling_size_MHz": 140, "highest_NQR_line_MHz": 72.8}}}, "ground_state": {"method": "r²SCAN+U", "program": "dft", "energy_above_hull_meV_per_atom": 38, "magnetic_order": "ferromagnetic", "kind_of_order_is_decided_in_this_method": false}, "notes_on_the_results": {"notes": ["In 10²¹ V/m², Vzz comes out as −15.3 (asymmetry 0.20) at Pu. That isn't given as a value, since the f shell may be partly filled, and this calculation can't be relied on for which of its orbitals are filled.", "By Löwdin's projections, Br2's p orbital along the axis of Vzz holds 1.60 electrons, and the two across it 1.85 each on average; Br3's p orbital along the axis of Vzz holds 1.57 electrons, and the two across it 1.88 each on average; Br4's p orbital along the axis of Vzz holds 1.66 electrons, and the two across it 1.86 each on average. These counts move charge from anions to cations, so they compare only between sites with like neighbours, and to about 0.03 electron. In our tests such counts followed large changes of a gradient, but not always those of about 10%.", "Where the asymmetry is near 1, Vzz's sign and axis say little.", "The remaining notes are on the crystal's structure and ground state.", "The crystal's relaxation began in space group P2/m with 12 atoms in the primitive cell, and didn't keep that symmetry.", "The ground state's moments on plutonium are the spins alone, without the orbital moments that spin–orbit coupling brings. The real moments on plutonium, and their order, may be quite different, or they may vanish.", "The magnetic order is undecided, since the lowest states are too close to rank with confidence.", "The gap depends on the order: in r²SCAN+U and on the same k-points, another state, with opposed spins and no net moment, has a gap that is 0.07 eV wider.", "The electrons with a U may settle in several states, and this is the lowest that a search found in this cell. An order of f orbitals can distort a crystal far more here than it really does."]}, "run_times": {"this_property": ["r²SCAN+U single point with electric field gradients (12 atoms, 96 k-points, spin-polarised): 48 s on 16 vCPUs (Intel Xeon).", "r²SCAN+U single point (12 atoms, 96 k-points, spin-polarised): 26 s on 16 vCPUs (AMD EPYC).", "Together these used 20 vCPU-minutes."]}}